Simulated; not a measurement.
{"film": "Mo", "face": "Mo(111)", "precursor": "MoO2(acac)2", "co_reactants": ["O3"], "abbreviations": {"Hacac": "acetylacetone (enol), C5H8O2", "acac": "acetylacetonate, C5H7O2"}, "about": "A calculated cycle of thermal atomic layer deposition (ALD), in growth on one face of the film itself, so it says nothing of nucleation on another material. Its values are calculated, and use a measurement only where they say so. The precursor and the process may never have been tried, and volatility wasn't calculated. * marks an adsorbed species, (g) a gas and (s) a solid. Formulas show which atoms are joined, and no multiple bonds.", "caveat": "In rev-vdW-DF2's tests of this slab with Cl, CO and an adatom, a finer k-mesh than the energies' moved an energy of adsorption by up to 0.03 eV (1.5%), a wider cell (where the site was the same) by 0.010 eV (0.6%), and more held layers by 0.06 eV (3.7%), where the percentages are of those energies' mean size.", "series": ["Thermal ALD on Mo(111) with O3, in which the metal's precursor changes", "Thermal ALD on Mo(111) from MoO2(acac)2, in which the co-reactant changes", "Thermal ALD from MoO2(acac)2 and O3, in which the film or its face changes"], "conditions": "MoO2(acac)2 at 10 Pa for 2 s, then O3 at 100 Pa for 10 s, each followed by 5 s in vacuum.", "method": {"slab": "The slab was cut from the crystal at rev-vdW-DF2's lattice (a = 3.149 Å), and is 9.7 Å thick, with its lowest 50% of atoms held. In rev-vdW-DF2 its surface energy is 8% above that of the lowest face that was tried, (110).", "dft": "Plane-wave PAW DFT in our DFT code. Each adsorbed fragment and each step was calculated alone on a slab about 11 to 14 Å wide. Learned potentials proposed poses and paths, and rev-vdW-DF2 gave the structures and the adsorbates' harmonic vibrations. r²SCAN+rVV10, optB88-vdW and RPBE are single points on those. optB88-vdW is close kin to rev-vdW-DF2, so their agreement shows little. RPBE has no dispersion, and can leave a molecule unbound on those structures, which acts as a false barrier to its landing, so its kinetics means little for bulky precursors.", "network": "The steps were listed by rule: the loss of each ligand, the scissions of small fragments, chosen transfers of H and of ligands, and the ways to volatile products. A step outside that list may be faster. A metal complex or silane that any of our cycles doses is taken only in the pose in which it lands, even where a step makes it on the face. Some have a form that is lower by 0.2 to about 2 eV, so such a step can be far too slow. A larger ligand breaks down only by the one or two routes that a rough search with the learned potential PET-MAD found easiest, and takes H in one order. That choice matters: for one Ru precursor, adding other cycles' carbon fragments cut the growth 7 to 600 times, and the precursor's own deposition thousands of times.", "rates": "Harmonic transition-state theory, on the adsorbates' own modes less a saddle's lowest, with those under 50 cm⁻¹ raised to that, and ideal gases with their full entropy. There's no tunnelling, and equivalent paths count once. Diffusion and a molecule's landing in its adsorbed state are assumed to have no barrier. An atom joins or leaves a solid, with no barrier, as a bare adatom. On a flat face a lone one usually lies well above the solid, so the last ligand may leave more easily at a real step or island. A metal atom can also do so with one of the face's O, as at a kink, and in a further run with one halogen. Either can give etching, which may or may not be real. Where DFT's layers of a compound film's own elements, or of Al or Zn, gather into islands, atoms also pass straight between those and the solids, which can speed etching as well as growth, though a step's values are a lone adatom's. Other atoms first have to leave theirs.", "simulation": "Our own mean-field rate equations, with 15 sites a nm² and nothing fitted to measurements, ran from the clean face for up to 100 cycles. Residues can go on building up for thousands, so even a growth that isn't marked as still changing may later fall, or stop. By-products never return, one with a metal, Si or B but no C or H leaves no faster than its vapour pressure in that functional allows (where it isn't also a reactant, and the calculated solids and 100 Pa of O2 can make it up; RPBE's is often many powers of ten above the others', and can give false etching), and the face keeps its structure. In a cycle, residues stay on top and block the face, and a solid that their chemical potentials favour is only noted. The precursor was also run by itself, on the steps that all its cycles on this face share, and once more with its metal's carbides, nitrides, oxides and phosphides free to grow and one atomic layer of the film within reach. Any carbon of its own can also become graphite, with no barrier, in a third such run, and in no other. In those three its own O, and its N except on a nitride, are crowded as its other fragments are. No other solid has a surface of its own, so the model can miss the growth of an oxide that ends a real window. The cycles ended sooner only where they repeated exactly, or were very slow to integrate. Any others are marked as still changing if their deposit varied by over 5% plus 0.005 atoms a nm² in the last 30, unless they swing. A swing's mean can depend on the time steps. Bare foreign adatoms that are under 1e-20 a site name no solid, unless the face also holds islands of them, or bare carbon chains.", "crowding": "A fragment's binding weakens as in DFT's layers of it, or of one with the same two or more atoms other than H, and steeply beyond the densest, which a small cell can make too sharp for a large ligand. Any other, and NH3, is raised by the layer's spreading pressure times its van der Waals footprint, and if it's volatile by at most its binding. Any attraction in DFT's layers is left out, unless single atoms gather into islands. A gas with a calculated vapour pressure counts as volatile above 1e-4 Pa, a sharp switch that can itself start or stop the growth. Only this cycle's own layers lend their curves, so another cycle on this face may crowd the same fragment differently. A molecule that may lie on top of the layer takes almost no room, so one that evaporates slowly can pile up past a layer. A metal complex's saddle is raised as its reactants are, and any other by the mean of its two sides. There are no hydrogen bonds between unlike species, so NH3 and H2O are hindered too much. In 5678 of our rev-vdW-DF2 calculations of a fragment or a saddle in a layer of another, made after this rule was chosen, the mean rise was 0.52 eV, and 0.80 eV by this rule, whose mean error was 0.50 eV (77% of the rises' mean size). 40% of those layers were of O, CO, Cl or F, and 75% on pure metals. A full layer can jam, since a step's products need their whole size in it, which can give a false lack of growth. Growth can be very sensitive to those sizes: making one residue 7% smaller cut one cycle's a hundredfold, and giving fragments that differ only in H their own sizes, in place of one, moved some onsets by over 200 K, in several functionals alike. The model also assumes that H crowds only H, that bare metal atoms crowd only each other, that a co-reactant's own O, N, halogen, Si, B, Al or Zn species crowd only each other (but for O beside a halide or oxide precursor), and that all the rest crowd each other. In DFT's layers those groups do crowd each other. The assumption stands in for a real layer's defects and for reactions on top of it, so the groups' amounts can add up to more than a real face holds. One further run has a single group. Where a layer was calculated in two cells, and its lone fragment binds more strongly in the wider one than in the narrower, that gain is left out, as is any smaller repulsion. MoO and MoOH take MoO2's curve, scaled by their footprints."}, "checks_against_measurements": ["This model missed our pass mark against published processes (70% of each outcome right, and temperatures within 50 K, better than guessing their median and 75% in order). So did an earlier version, whose cases guided its changes. It ran at its own doses, on flat faces, and is fitted to no case, but wasn't built blind to any. Growth counted, self-limited or not, at any temperature that the paper tried, unless one foreign solid stayed favoured. The figures are rev-vdW-DF2's. Its new cases are too few for a pass. Of 6 processes that grew the metal, it grew it in 3, but all of those are just old cases with one more dose. In 6 that grew an oxide or a nitride, it grew no metal, but nothing else either. For 7 precursors, its temperatures of decomposition were a mean 219 K from the published ones (42% of the absolute temperature; +162 K with its sign), or 120 K (23%; +40 K) if their carbon can become graphite, against 85 K for guessing their median. Many of the published ones are only upper bounds, and one is disputed. On the old cases, which are no test of the changes, it grew the metal in 19 of the 24 that did (RPBE in 4, and rev-vdW-DF2 in 2 if every adsorbate crowds every other), and wrongly in 3 of the 11 that didn't. It was off by 78 K (16%; +58 K) in 18 lowest reported temperatures of growth, against 47 K for guessing, and by 267 K (50%; +255 K) in 8 of decomposition, or 126 K (24%; +37 K) with graphite, against 86 K. Temperatures outside 50 to 650 °C count as those ends, and without graphite 9 of the 15 precursors didn't decompose below 650 °C. Most of the processes that grew the metal burn the ligands of Ru, Rh or Ir, and none confirms the model's growth from a chloride, or of a silicide or an aluminide.", "The model also missed our pass mark on published processes for Co, Cu, Ni, Pt, W and four nitrides, with no silicide or aluminide among them. They were listed beforehand, but the model was then changed after runs on closely related cycles, and a few weren't calculated. In rev-vdW-DF2 it grew the metal in 13 of 15 that did (7 if every adsorbate crowds every other, and 4 in RPBE), though two of those were only a Cu precursor's own decomposition. The count stayed at 13 until more of nitrogen's steps were added, which made it 14, but that came after these results had been seen, so the gain is no test. It grew the metal in just 2 of 12 more that had been set aside as poorer tests. It grew a conducting nitride in 2 of 10 that did, and only from 450 °C. Of 28 that gave an oxide, another nitride or nothing, it wrongly grew the conductor in 11 (4 with that crowding), and nothing in 14. With O₂ or O₃ as the only co-reactant, all 12 processes of Co, Cu, Ni and W really gave oxides, but it gave the metal in 7. It was off by a mean 122 K (23% of the absolute temperature; +89 K with its sign) in 11 lowest reported temperatures of growth, most of all on the nitrides, against 79 K for guessing their median. In 11 temperatures of decomposition, many only bounds and none on Cu or Ni, it was off by 264 K (51%; +264 K), or 135 K (26%; +84 K) with graphite, against 66 K. Those figures count as 650 °C the 2 that didn't grow below that, and the 7 that didn't decompose (1 with graphite).", "Against the tabulated enthalpies of 26 whole reactions of 12 precursors (halides, carbonyls and RuO₄), for each molecule of precursor, the mean absolute error was 1.57 eV (47% of the mean size) in rev-vdW-DF2, 1.59 (47%) in r²SCAN+rVV10, 1.94 (57%) in optB88-vdW and 1.76 (52%) in RPBE. Every one was too far uphill in every method, so the methods' spread doesn't show this error. VASP repeated three of them in all but RPBE, and was a further 0.05 to 0.36 eV uphill (2% to 13% of the error). In rev-vdW-DF2, 93 differences between them of over 0.3 eV (5.1 on average) were 15% off, and 95% had the right sign. So rev-vdW-DF2 missed our pass mark (0.5 eV and 15%). For 3 that burn two precursors' ligands, the mean absolute error was 5.53 eV (8.9% of the mean size) in rev-vdW-DF2, 4.46 (7.1%) in r²SCAN+rVV10, 5.67 (9.1%) in optB88-vdW and 4.88 (7.8%) in RPBE. So rev-vdW-DF2 missed our pass mark (the same).", "Against 15 barriers of small molecules on Ru, Rh, Ir and NiAl, derived from measurements (three are those of functionals that match molecular beams, one of them RPBE), the mean absolute error was 0.41 eV (46% of the mean size) in rev-vdW-DF2, 0.50 (55%) in r²SCAN+rVV10, 0.35 (39%) in optB88-vdW and 0.16 (18%) in RPBE. On average rev-vdW-DF2 put the 7 from the gas 0.56 eV (77%) too low, the 5 splittings on the surface 0.29 eV (31%) too low and the 3 recombinations 0.28 eV (22%) too high. In rev-vdW-DF2, 29 differences between them of over 0.2 eV (0.87 on average) were 58% off, and 86% had the right sign. So rev-vdW-DF2 missed our pass mark (0.2 eV and 25%, with differences under 50% off and 85% right in sign). RPBE met it. Trends between faces are barely tested. No measured case had a halogen, a precursor or a large ligand, or was on Mo or a silicide.", "Against 9 binding energies of H, O and small molecules on Ru, Rh and Ir, derived from measurements, the mean absolute error was 0.33 eV (29% of the mean size) in rev-vdW-DF2, 0.49 (43%) in r²SCAN+rVV10, 0.33 (29%) in optB88-vdW and 0.29 (25%) in RPBE. In rev-vdW-DF2, all of them were too strong. RPBE's error is mostly that of NH₃ and two alkanes, which it binds too weakly or not at all. In rev-vdW-DF2, 7 differences between them of over 0.2 eV (0.61 on average) were 25% off, and 100% had the right sign. So rev-vdW-DF2 missed our pass mark (0.2 eV and 25%, with differences under 50% off and 85% right in sign). Trends between faces are barely tested. No measured case had a halogen, a precursor or a large ligand, or was on Mo or a compound."], "this_network": {"fragments": 85, "steps": {"with a saddle": 152, "with no saddle on their lowest proposed path": 3, "with an estimated top": 5, "dropped, since a fragment of theirs falls apart by itself": 2, "left out for want of a value": 1}, "layers": 13, "left_out": ["Mo(acac)2* + O* → Mo(CH3C(O)CHC(CH2)O)(acac)* + OH*"]}, "how_steps_are_given": "Each functional's list is the reaction energy and the barrier (electronic, in eV), and log10 of the rate constant per second at 200, 300 and 400 °C. All are for the bare face, and count from reactants that lie apart, so crowding changes them. A rate is the constant times each reactant's coverage, and a landing's is for one site at its dose's pressure. The bonds and the prefactor are rev-vdW-DF2's, and the prefactor goes with the electronic barrier at 300 °C. The lists of fastest steps rank only scissions, chosen transfers and desorption, and not additions or most other reverse steps, which may be faster.", "cycle": {"simulation": "rev-vdW-DF2's at 500 °C", "outcome": "self-limited growth, with solid MoC favoured", "its last cycle's balance for each Mo atom, to two figures, without traces but with side reactions, which an endless supply of gas can make huge": "MoO2(acac)2(g) + 3.8e+06 O3(g) → Mo(s) + 10 CO(g) + 7 H2(g) + 5.8e+06 O2(g)", "doubt": "For its gases to leave at 500 °C, the model's crowding has to weaken their binding: O2's by at least 4.7 eV. On a real face they may stay, or react in another way.", "route": "One closed route along that cycle's net flows, for one unit of Mo. Others run beside it, so its net reaction needn't be the balance.", "net": {"reaction": "MoO2(acac)2(g) + 4/3 O3(g) → Mo(s) + 10 CO(g) + 7 H2(g)", "electronic energy, and free energy at 200, 300 and 400 °C with each gas at 1 bar, in eV": {"rev-vdW-DF2": [5.79, -6.21, -8.3, -10.4], "r²SCAN+rVV10": [6.59, -5.41, -7.51, -9.6], "optB88-vdW": [5.33, -6.68, -8.77, -10.86], "RPBE": [3.5, -8.5, -10.59, -12.68]}, "agreement": "The functionals agree on the sign at 300 °C, where they differ by up to 3.08 eV, or 35% of its mean size.", "by_other_methods": {"about": "Enthalpy at 298 K, partly from measurement. The gases and the solid's free atoms are in each method, in Gaussians, with rev-vdW-DF2's vibrations. The atoms condense by their elements' measured enthalpies of sublimation (CRC Handbook, 2000), and a compound forms from its elements in rev-vdW-DF2. It has no spin–orbit coupling, whose lowering of a heavy atom would put deposition further downhill. No rate or simulation uses it. Against the tabulated enthalpies of 12 reductions of gaseous halides and oxides by H₂, the mean absolute error was 0.46 eV (20% of the mean size) in ωB97M-V, 0.55 (23%) in ωB97M(2) and 0.35 (15%) in CCSD(T). So ωB97M-V missed our pass mark (0.5 eV and 15%). On the 26 reactions by which the slabs' methods were checked, the mean absolute error was 0.72 eV (21% of the mean size) in ωB97M-V, 0.85 (25%) in ωB97M(2) and 0.32 (9.4%) in CCSD(T). On the 3 that burn ligands, the mean absolute error was 1.68 eV (2.7% of the mean size) in ωB97M-V, 1.68 (2.7%) in ωB97M(2) and 0.32 (2.1%) in CCSD(T) (on the 1 that gave a value). No scored case had Rh or Ir.", "enthalpy_at_25_°C_eV": {"CCSD(T)": -1.18, "ωB97M-V": -1.32, "ωB97M(2)": -0.6}}}, "doses": [{"dose": "MoO2(acac)2", "sum": "MoO2(acac)2(g) + 4 O* → Mo(s) + 10 CO(g) + 7 H2(g)", "steps": [{"step": "MoO2(acac)2(g) → MoO2(acac)2*", "rev-vdW-DF2": [-6.98, 0.0, 3.7, 3.6, 3.6], "r²SCAN+rVV10": [-7.83, 0.0, 3.7, 3.6, 3.6], "optB88-vdW": [-6.87, 0.0, 3.7, 3.6, 3.6], "RPBE": [-3.45, 0.0, 3.7, 3.6, 3.6]}, {"step": "MoO2(acac)2* → MoO2(acac)* + acac*", "note": "Its lowest proposed path had no saddle. Any further barrier is the height of a pose on that path over the lowest one.", "rev-vdW-DF2": [-1.28, 0.2, 10.1, 10.6, 11.0], "r²SCAN+rVV10": [-1.36, 0.17, 10.3, 10.8, 11.1], "optB88-vdW": [-1.16, 0.17, 10.4, 10.9, 11.2], "RPBE": [-0.98, 0.15, 10.6, 11.0, 11.3], "log10_prefactor": 12.3}, {"step": "MoO2(acac)* → MoO2* + acac*", "note": "Its lowest proposed path only rose, with no saddle, so the barrier is a lower bound for that path.", "rev-vdW-DF2": [-0.58, 0.55, 7.5, 8.5, 9.2], "r²SCAN+rVV10": [-0.59, 0.65, 6.5, 7.6, 8.5], "optB88-vdW": [-0.58, 0.5, 8.1, 9.0, 9.6], "RPBE": [-0.68, 0.45, 8.6, 9.4, 10.0], "log10_prefactor": 13.4}, {"step": "acac* → CH3C(O)CHC(CH2)O* + H*", "times": "2", "rev-vdW-DF2": [-0.37, 0.37, 10.1, 10.5, 10.8], "r²SCAN+rVV10": [-0.5, 0.35, 10.2, 10.6, 10.9], "optB88-vdW": [-0.38, 0.43, 9.4, 10.0, 10.3], "RPBE": [-0.26, 0.55, 8.1, 8.9, 9.4], "bonds_at_the_saddle": "C–H 1.55 Å", "log10_prefactor": 13.7}, {"step": "CH3C(O)CHC(CH2)O* → CH2C(O)CHC(CH2)O* + H*", "times": "2", "rev-vdW-DF2": [-0.37, 0.24, 11.1, 11.3, 11.5], "r²SCAN+rVV10": [-0.45, 0.22, 11.2, 11.4, 11.6], "optB88-vdW": [-0.3, 0.31, 10.3, 10.7, 10.9], "RPBE": [-0.35, 0.35, 9.9, 10.4, 10.7], "bonds_at_the_saddle": "C–H 1.51 Å", "log10_prefactor": 13.4}, {"step": "CH2C(O)CHC(CH2)O* → CH2C(O)CHC(CH)O* + H*", "times": "2", "rev-vdW-DF2": [0.02, 0.93, 4.6, 6.1, 7.1], "r²SCAN+rVV10": [0.0, 1.04, 3.5, 5.1, 6.3], "optB88-vdW": [0.04, 1.01, 3.8, 5.4, 6.5], "RPBE": [0.04, 0.99, 3.9, 5.5, 6.7], "bonds_at_the_saddle": "C–H 1.63 Å", "log10_prefactor": 14.3}, {"step": "CH2C(O)CHC(CH)O* → CH2C(O)CHC(C)O* + H*", "times": "2", "rev-vdW-DF2": [-0.79, 0.28, 11.2, 11.5, 11.7], "r²SCAN+rVV10": [-0.91, 0.26, 11.4, 11.6, 11.8], "optB88-vdW": [-0.64, 0.46, 9.3, 9.9, 10.3], "RPBE": [-0.56, 0.54, 8.3, 9.1, 9.7], "bonds_at_the_saddle": "C–H 1.49 Å", "log10_prefactor": 13.9}, {"step": "CH2C(O)CHC(C)O* → CHC(O)CHC(C)O* + H*", "times": "2", "rev-vdW-DF2": [0.12, 1.17, 2.6, 4.5, 5.9], "r²SCAN+rVV10": [0.09, 1.28, 1.4, 3.5, 5.0], "optB88-vdW": [0.12, 1.17, 2.6, 4.5, 5.9], "RPBE": [0.16, 1.23, 2.0, 4.0, 5.4], "bonds_at_the_saddle": "C–H 1.85 Å", "log10_prefactor": 14.8}, {"step": "CHC(O)CHC(C)O* → CC(O)CHC(C)O* + H*", "times": "2", "rev-vdW-DF2": [0.1, 0.91, 5.3, 6.7, 7.7], "r²SCAN+rVV10": [0.07, 0.96, 4.8, 6.3, 7.4], "optB88-vdW": [0.19, 1.04, 3.9, 5.6, 6.8], "RPBE": [0.29, 1.05, 3.7, 5.4, 6.6], "bonds_at_the_saddle": "C–H 1.41 Å", "log10_prefactor": 14.7}, {"step": "CC(O)CHC(C)O* → CC(O)CHCO* + C*", "times": "2", "rev-vdW-DF2": [-0.14, 0.93, 4.2, 5.8, 7.0], "r²SCAN+rVV10": [-0.16, 0.97, 3.8, 5.5, 6.7], "optB88-vdW": [-0.19, 1.03, 3.1, 5.0, 6.3], "RPBE": [-0.33, 0.82, 5.4, 6.8, 7.8], "bonds_at_the_saddle": "C–C 2.05 Å", "log10_prefactor": 14.0}, {"step": "CC(O)CHCO* → CHC(C)O* + CO*", "times": "2", "rev-vdW-DF2": [-0.12, 0.75, 5.5, 6.8, 7.8], "r²SCAN+rVV10": [-0.16, 0.75, 5.5, 6.8, 7.8], "optB88-vdW": [-0.04, 0.83, 4.7, 6.2, 7.2], "RPBE": [-0.1, 0.8, 5.0, 6.4, 7.4], "bonds_at_the_saddle": "C–C 1.81 Å", "log10_prefactor": 13.5}, {"step": "CHC(C)O* → CC(C)O* + H*", "times": "2", "rev-vdW-DF2": [0.38, 1.23, 1.1, 3.2, 4.6], "r²SCAN+rVV10": [0.3, 1.25, 0.8, 3.0, 4.5], "optB88-vdW": [0.39, 1.27, 0.6, 2.8, 4.3], "RPBE": [0.46, 1.36, -0.3, 2.0, 3.7], "bonds_at_the_saddle": "C–H 1.60 Å", "log10_prefactor": 13.9}, {"step": "MoO2* → MoO* + O*", "rev-vdW-DF2": [0.47, 1.13, 1.3, 3.4, 4.8], "r²SCAN+rVV10": [0.54, 1.25, 0.0, 2.3, 3.9], "optB88-vdW": [0.49, 1.12, 1.4, 3.5, 4.9], "RPBE": [0.42, 0.93, 3.4, 5.1, 6.3], "bonds_at_the_saddle": "Mo–O 2.90 Å", "log10_prefactor": 13.3}, {"step": "MoO* → Mo(s) + O*, as at a kink, with no saddle by assumption", "reaction_energy_eV": {"rev-vdW-DF2": -0.01, "r²SCAN+rVV10": -0.02, "optB88-vdW": 0.01, "RPBE": 0.3}}, {"step": "CC(C)O* + O* → CC(O)CO*", "times": "2", "rev-vdW-DF2": [0.86, 1.67, -5.0, -1.9, 0.3], "r²SCAN+rVV10": [0.88, 1.79, -6.3, -2.9, -0.6], "optB88-vdW": [0.85, 1.66, -4.8, -1.8, 0.4], "RPBE": [0.7, 1.54, -3.6, -0.8, 1.3], "bonds_at_the_saddle": "C–O 1.91 Å", "log10_prefactor": 12.8}, {"step": "CC(O)CO* → CCO* + CO*", "times": "2", "rev-vdW-DF2": [-0.69, 0.6, 7.4, 8.5, 9.3], "r²SCAN+rVV10": [-0.59, 0.63, 7.2, 8.3, 9.1], "optB88-vdW": [-0.62, 0.63, 7.1, 8.2, 9.0], "RPBE": [-0.91, 0.51, 8.4, 9.3, 9.9], "bonds_at_the_saddle": "C–C 1.88 Å", "log10_prefactor": 13.8}, {"step": "CCO* → CO* + C*", "times": "2", "rev-vdW-DF2": [0.58, 0.72, 5.8, 7.1, 8.0], "r²SCAN+rVV10": [0.63, 0.75, 5.5, 6.9, 7.8], "optB88-vdW": [0.54, 0.69, 6.2, 7.4, 8.3], "RPBE": [0.52, 0.65, 6.6, 7.7, 8.6], "bonds_at_the_saddle": "C–C 2.15 Å", "log10_prefactor": 13.5}, {"step": "C* + O* → CO*", "times": "4", "rev-vdW-DF2": [0.9, 1.55, -2.9, -0.1, 1.9], "r²SCAN+rVV10": [0.99, 1.65, -4.0, -1.0, 1.2], "optB88-vdW": [0.9, 1.55, -3.0, -0.1, 1.9], "RPBE": [0.62, 1.44, -1.8, 0.8, 2.7], "bonds_at_the_saddle": "C–O 1.76 Å", "log10_prefactor": 13.5}, {"step": "CO* → CO(g)", "times": "10", "rev-vdW-DF2": [2.03, 2.03, -5.0, -1.3, 1.3], "r²SCAN+rVV10": [2.18, 2.18, -6.6, -2.6, 0.1], "optB88-vdW": [1.92, 1.92, -3.8, -0.3, 2.1], "RPBE": [1.42, 1.42, 1.5, 4.0, 5.8], "log10_prefactor": 16.6}, {"step": "2 H* → H2*", "times": "7", "rev-vdW-DF2": [0.9, 1.0, 2.9, 4.7, 6.0], "r²SCAN+rVV10": [1.05, 1.12, 1.6, 3.7, 5.1], "optB88-vdW": [0.91, 1.03, 2.6, 4.5, 5.8], "RPBE": [0.9, 1.0, 2.9, 4.7, 6.0], "bonds_at_the_saddle": "H–H 1.21 Å", "log10_prefactor": 13.5}, {"step": "H2* → H2(g)", "times": "7", "rev-vdW-DF2": [0.22, 0.22, 12.4, 12.7, 12.9], "r²SCAN+rVV10": [0.3, 0.3, 11.6, 12.0, 12.3], "optB88-vdW": [0.19, 0.19, 12.8, 13.0, 13.1], "RPBE": [0.03, 0.03, 13.0, 13.1, 13.1], "log10_prefactor": 14.7}]}, {"dose": "O3", "sum": "4/3 O3(g) → 4 O*", "steps": [{"step": "O3(g) → 3 O*", "times": "4/3", "note": "No minimum was found for O3*, whose pieces stand for it.", "rev-vdW-DF2": [-12.58, 0.0, 5.1, 5.0, 5.0], "r²SCAN+rVV10": [-13.39, 0.0, 5.1, 5.0, 5.0], "optB88-vdW": [-12.69, 0.0, 5.1, 5.0, 5.0], "RPBE": [-11.01, 0.0, 5.1, 5.0, 5.0]}]}]}, "competing_reactions": {"fastest_steps_of_each_reactant_and_ligand": {"MoO2(acac)2*": [{"step": "MoO2(acac)2* → MoO2(CH3C(O)CHC(CH2)O)(acac)* + H*", "rev-vdW-DF2": [-1.27, 0.3, 10.7, 11.1, 11.4], "r²SCAN+rVV10": [-1.42, 0.31, 10.6, 11.0, 11.3], "optB88-vdW": [-1.08, 0.34, 10.3, 10.8, 11.1], "RPBE": [-0.53, 0.34, 10.4, 10.8, 11.1], "bonds_at_the_saddle": "C–H 1.55 Å", "log10_prefactor": 13.8}, {"step": "MoO2(acac)2* → MoO2(acac)* + acac*", "values": "as above"}, {"step": "MoO2(acac)2* → MoO(acac)2* + O*", "note": "Its top isn't a converged saddle, but is held where a learned potential's was.", "rev-vdW-DF2": [-0.91, 0.5, 7.4, 8.4, 9.2], "r²SCAN+rVV10": [-0.94, 0.49, 7.4, 8.4, 9.2], "optB88-vdW": [-0.79, 0.5, 7.4, 8.4, 9.1], "RPBE": [-0.48, 0.51, 7.2, 8.3, 9.0], "log10_prefactor": 12.8}, {"step": "MoO2(acac)2* → MoO2(acac)2(g)", "rev-vdW-DF2": [6.98, 6.98, -52.7, -39.5, -30.3], "r²SCAN+rVV10": [7.83, 7.83, -61.8, -47.0, -36.7], "optB88-vdW": [6.87, 6.87, -51.6, -38.6, -29.5], "RPBE": [3.45, 3.45, -15.1, -8.5, -3.9], "log10_prefactor": 21.8}], "acac*": [{"step": "acac* → CH3C(O)CHC(CH2)O* + H*", "values": "as above"}, {"step": "acac* + O* → CH3C(O)CHC(CH2)O* + OH*", "rev-vdW-DF2": [0.25, 0.78, 5.5, 6.7, 7.5], "r²SCAN+rVV10": [0.14, 0.81, 5.3, 6.5, 7.4], "optB88-vdW": [0.22, 0.84, 4.9, 6.2, 7.1], "RPBE": [0.14, 0.84, 4.9, 6.2, 7.1], "bonds_at_the_saddle": "C–H 1.47 Å, H–O 1.31 Å", "log10_prefactor": 13.6}]}, "the_precursor_alone": {"about": "One dose and purge of the precursor on the clean face at 400 °C, in rev-vdW-DF2's simulation.", "gases_given_off_less_taken_up_per_nm2": {"H2(g)": 18, "CO(g)": 15, "MoO2(acac)2(g)": -2.6}, "left_on_each_nm2": {"C2*": 5.2, "Mo*": 0.97, "O*": 0.32, "CC(C)O*": 0.28, "MoO2*": 0.051}, "one_of_its_routes": "MoO2(acac)2(g) → Mo(s) + 6 CO(g) + 7 H2(g) + 2 C2*", "steps": [{"step": "MoO2(acac)2(g) → MoO2(acac)2*", "values": "as above"}, {"step": "MoO2(acac)2* → MoO2(acac)* + acac*", "values": "as above"}, {"step": "MoO2(acac)* → MoO2* + acac*", "values": "as above"}, {"step": "acac* → CH3C(O)CHC(CH2)O* + H*", "times": "2", "values": "as above"}, {"step": "CH3C(O)CHC(CH2)O* → CH2C(O)CHC(CH2)O* + H*", "times": "2", "values": "as above"}, {"step": "CH2C(O)CHC(CH2)O* → CH2C(O)CHC(CH)O* + H*", "times": "2", "values": "as above"}, {"step": "CH2C(O)CHC(CH)O* → CH2C(O)CHC(C)O* + H*", "times": "2", "values": "as above"}, {"step": "CH2C(O)CHC(C)O* → CHC(O)CHC(C)O* + H*", "times": "2", "values": "as above"}, {"step": "CHC(O)CHC(C)O* → CC(O)CHC(C)O* + H*", "times": "2", "values": "as above"}, {"step": "CC(O)CHC(C)O* → CC(O)CHCO* + C*", "times": "2", "values": "as above"}, {"step": "CC(O)CHCO* → CHC(C)O* + CO*", "times": "2", "values": "as above"}, {"step": "CHC(C)O* → CC(C)O* + H*", "times": "2", "values": "as above"}, {"step": "MoO2* → MoO* + O*", "values": "as above"}, {"step": "MoO* → Mo(s) + O*, as at a kink, with no saddle by assumption", "values": "as above"}, {"step": "2 H* → H2*", "times": "7", "values": "as above"}, {"step": "H2* → H2(g)", "times": "7", "values": "as above"}, {"step": "CC(C)O* + O* → CC(O)CO*", "times": "2", "values": "as above"}, {"step": "CC(O)CO* → CCO* + CO*", "times": "2", "values": "as above"}, {"step": "CCO* → C2* + O*", "times": "2", "rev-vdW-DF2": [-1.1, 0.66, 6.5, 7.6, 8.5], "r²SCAN+rVV10": [-1.18, 0.64, 6.6, 7.8, 8.6], "optB88-vdW": [-1.12, 0.63, 6.7, 7.9, 8.7], "RPBE": [-0.87, 0.75, 5.5, 6.8, 7.8], "bonds_at_the_saddle": "C–O 1.70 Å", "log10_prefactor": 13.4}, {"step": "C* + O* → CO*", "times": "2", "values": "as above"}, {"step": "CO* → CO(g)", "times": "6", "values": "as above"}]}, "by_thermodynamics": {"about": "Each reactant's most favourable overall reaction by itself or with the film, whatever its rate, among the calculated solids and this network's gases, by rev-vdW-DF2's free energy at 300 °C.", "MoO2(acac)2": {"reaction": "22 Mo(s) + MoO2(acac)2(g) → 10 Mo2C(s) + 3 MoO2(s) + 7 H2(g)", "electronic energy, and free energy at 200, 300 and 400 °C with each gas at 1 bar, in eV": {"rev-vdW-DF2": [-9.83, -14.19, -14.71, -15.26], "r²SCAN+rVV10": [-9.15, -13.51, -14.02, -14.58], "optB88-vdW": [-9.86, -14.22, -14.74, -15.29], "RPBE": [-4.79, -9.15, -9.66, -10.22]}, "agreement": "The functionals agree on the sign at 300 °C, where they differ by up to 5.08 eV, or 38% of its mean size."}, "O3": {"reaction": "3/2 Mo(s) + O3(g) → 3/2 MoO2(s)", "electronic energy, and free energy at 200, 300 and 400 °C with each gas at 1 bar, in eV": {"rev-vdW-DF2": [-10.72, -9.65, -9.43, -9.23], "r²SCAN+rVV10": [-11.53, -10.45, -10.24, -10.03], "optB88-vdW": [-11.21, -10.13, -9.92, -9.71], "RPBE": [-9.26, -8.18, -7.97, -7.76]}, "agreement": "The functionals agree on the sign at 300 °C, where they differ by up to 2.27 eV, or 24% of its mean size."}}, "decomposition_in_the_gas": {"method": "Single points in Gaussian bases in our DFT code, on PBE0-D3(BJ) structures, for the single steps that a search with the learned potential OrbMol-v2 found likeliest. Saddles have transition-state theory's rates, and bonds that break without one a ceiling, from rejoining at every collision. The rates are for 10 Pa of the vapour in 100 Pa of N2, and are forward ones alone, so less is lost where the products rejoin. Surfaces, chains and routes of several steps aren't counted, and can be far faster. Against 5 measured rates of silanes' and aluminium alkyls' eliminations at high pressure, the rates were off by a mean factor of 18.1 in ωB97M-V, 19.8 in PBE0-D3(BJ) and 86.0 in r²SCAN-D4. As free-energy barriers, in ωB97M-V, 8 differences between them of over 0.2 eV (0.68 on average) were 29% off, and 100% had the right sign. So ωB97M-V missed our pass mark (tenfold, with differences under 50% off and 85% right in sign). No transition metal's rate was checked, nor the slowing at low pressure. These rates aren't in the simulation.", "MoO2(acac)2": {"fastest_at_400_°C": "MoO2(acac)2 → MoO2(CH3C(O)CHC(CH2)O) + Hacac", "log10 of the calculated channels' forward rate per second at 200, 300 and 400 °C": {"ωB97M-V": [-7.6, -4.1, -1.4], "PBE0-D3(BJ)": [-6.2, -2.9, -0.6], "r²SCAN-D4": [-5.9, -2.7, -0.4], "ωB97M(2)": [-8.1, -4.5, -2.0], "CCSD(T)": [-8.0, -4.4, -1.9]}}, "O3": {"fastest_at_400_°C": "O3 → O2 + O", "log10 of a ceiling on the calculated channels' forward rate per second at 200, 300 and 400 °C": {"ωB97M-V": [0.5, 1.8, 2.7], "PBE0-D3(BJ)": [0.5, 1.8, 2.7], "r²SCAN-D4": [-1.4, 0.2, 1.4], "ωB97M(2)": [0.3, 1.6, 2.5], "CCSD(T)": [-1.6, 0.1, 1.3]}}}}, "simulated_growth": {"about": "Simulated every 25 °C. Growth is the metal's atoms a nm² in the last cycle, and counts from 0.15. It's unlimited, as in chemical vapour deposition, if it's over 30 or if a dose of the precursor by itself still deposits over a quarter as much after 200 to 1,900 s of it, on the shared steps, which lack any traps or routes that this cycle's add. That deposit may then still be changing, by tenfold or more. What one reactant deposits otherwise is named at about that share, and etching is a net loss of the metal. Such rates assume an endless supply of gas. Self-limited growth needn't be saturated, since the cycle may clear the residues that stop a reactant by itself. A window is where growth is self-limited, the metal's share of the deposit is within 9 at.% of the film's, the precursor doesn't go on depositing with its residues, and no foreign solid is named. One is named only if it's favoured at the end of every dose (in unlimited growth, of the precursor's), among the elements and the incomplete set of compounds, nearly all binary, that were calculated. The face also has to hold over one atom a nm² of each of its foreign elements, even if only in whole ligands, so a solid may be favoured within a window too. Of several, the one that gains most for each of its atoms is named, though another may be more stable. All four functionals put every checked deposition from a halide, a carbonyl or RuO4 too far uphill, by about half of its enthalpy's mean size, so a lack of growth, or etching, may be false even where they agree.", "doubt": "With O2 or O3 alone, all 12 checked published processes of Co, Cu, Ni and W gave oxides, which can't grow in these cycles, so the growth of metallic Mo is probably false. As the precursor lands, a ligand already lets go of much of its hold on the metal, so its binding includes that, and its first barriers aren't those of the whole molecule. Whether a search finds such a form is partly chance, and can make similar precursors' binding differ by over 2 eV. The precursor's carbon has no sink in the model's main runs, so any that stays shuts the face, and limits the growth by assumption. A lack of deposition by the precursor alone, or a window's upper end, is therefore no sign that it's stable. In the other limit, if its carbon can also become graphite with no barrier, which may be too easy, the precursor alone first goes on depositing at 475 °C in rev-vdW-DF2. Only bare C atoms and chains become graphite, so any other fragments can jam the face, and delay that by over 100 K. MoO2 or MoO3 leaves as fast as its vapour pressure in the model allows at 650 °C in rev-vdW-DF2; 350 to 375 and 625 to 650 °C in RPBE. That rate is an upper bound, and the pressure can be several powers of ten off, so any etching, onset or end of growth there is unsure. Up to 400 °C the film is etched as MoO3 in only some functionals (350 to 400 °C in RPBE), so that may be their error. At 350 °C that gas's vapour pressure is about 1e-16 Pa in rev-vdW-DF2, 1e-20 Pa in r²SCAN+rVV10, 1e-17 Pa in optB88-vdW and 1e-5 Pa in RPBE. Near or below the simulated amounts of O*, DFT's layers rebuild the face or react, so their saturation is unsure, and a real face may go on reacting.", "rev-vdW-DF2": {"outcomes": {"50 to 100 °C": "no growth of Mo, with solid MoO2 favoured", "125 to 475 °C": "no growth of Mo, with solid C favoured", "500 to 625 °C": "self-limited growth, with solid MoC favoured", "650 °C": "etching, with solid MoO2 favoured"}, "°C": [100, 150, 200, 250, 300, 350, 400], "Mo in a cycle": [0, 0, 0, 0, 0, 0, -0.0063], "Mo from the precursor alone, with no sink for its carbon": [0, 0, 0, 0, 0.014, 0, 0], "Mo from the precursor alone, if its residues can form solids, and its carbon graphite, with no barrier": [0.02, 0, 0, 0.011, 0, 0, 0], "C left in broken ligands by its first dose": [14, 12, 11, 8.5, 7.8, 8.1, 11], "at_400_°C_where_the_cycles_give_no_growth": {"left_on_each_nm2": {"O*": 12, "C2*": 5.5, "MoO2*": 1.0, "Mo*": 0.97}}}, "r²SCAN+rVV10": {"outcomes": {"50 to 175 °C": "no growth of Mo, with solid MoO2 favoured", "200 to 500 °C": "no growth of Mo, with solid C favoured", "525 °C": "no growth of Mo, with solid MoO2 favoured", "550 to 650 °C": "self-limited growth, with solid C favoured"}, "°C": [100, 150, 200, 250, 300, 350, 400], "Mo in a cycle": [0, 0, 0, 0, 0, 0, 0], "Mo from the precursor alone, with no sink for its carbon": [0, 0, 0, -0.0057, 0.011, 0, 0], "Mo from the precursor alone, if its residues can form solids, and its carbon graphite, with no barrier": [0, 0.017, 0, 0, 0.025, 0, 0], "C left in broken ligands by its first dose": [9.1, 14, 13, 11, 8.8, 8.2, 8.8], "at_400_°C_where_the_cycles_give_no_growth": {"left_on_each_nm2": {"O*": 15, "C2*": 4.2, "MoO2*": 0.8, "Mo*": 0.56}}}, "optB88-vdW": {"outcomes": {"50 to 125 °C": "no growth of Mo, with solid MoO2 favoured", "150 to 500 °C": "no growth of Mo, with solid C favoured", "525 to 650 °C": "self-limited growth, with solid C favoured"}, "°C": [100, 150, 200, 250, 300, 350, 400], "Mo in a cycle": [0, 0, 0, 0, 0, 0, -0.0064], "Mo from the precursor alone, with no sink for its carbon": [0.011, 0, 0, 0.012, 0, 0, 0], "Mo from the precursor alone, if its residues can form solids, and its carbon graphite, with no barrier": [0.022, 0.015, 0, 0.081, 0.63, 2.9, 1.7], "still_changing_in_the_last_cycle": "500 °C", "C left in broken ligands by its first dose": [14, 13, 11, 8.2, 7.8, 9.1, 12], "at_400_°C_where_the_cycles_give_no_growth": {"left_on_each_nm2": {"O*": 13, "C2*": 5.4, "Mo*": 1.2, "MoO2*": 0.83}}}, "RPBE": {"outcomes": {"50 to 75 °C": "no growth of Mo, with solid Mo4O11 favoured", "100 to 325 °C": "no growth of Mo, with solid C favoured", "350 to 400 °C": "etching, with solid Mo4O11 favoured", "425 to 450 °C": "etching", "475 to 550 °C": "self-limited growth, with solid Mo2C favoured", "575 to 650 °C": "etching"}, "°C": [100, 150, 200, 250, 300, 350, 400], "Mo in a cycle": [0, 0, 0, 0, 0, -0.93, -4.0], "Mo from the precursor alone, with no sink for its carbon": [0, 0, 0, 0, 0.023, 0, 0], "Mo from the precursor alone, if its residues can form solids, and its carbon graphite, with no barrier": [0, 0, 0, 0, 0.021, 0.55, 1.6], "C left in broken ligands by its first dose": [7.0, 6.8, 7.6, 6.9, 6.7, 6.5, 7.3], "at_325_°C_where_the_cycles_give_no_growth": {"left_on_each_nm2": {"O*": 10, "MoO2*": 3.5, "C2*": 3.1, "Mo*": 1.3}}}, "rev-vdW-DF2, if every adsorbate crowds every other": {"50 to 100 °C": "no growth of Mo, with solid MoO2 favoured", "125 to 425 °C": "no growth of Mo, with solid C favoured", "450 °C": "self-limited growth, with solid C favoured", "475 to 650 °C": "self-limited growth, with solid MoC favoured"}}, "one_simulated_cycle": {"about": "Cycle 10 of rev-vdW-DF2's simulation at 500 °C, on each nm². Only the largest amounts are given.", "doses": [{"dose": "MoO2(acac)2", "gases_given_off_less_taken_up": {"CO(g)": 34, "H2(g)": 25, "MoO2(acac)2(g)": -3.6, "CO2(g)": 0.025}, "left_after_its_purge": {"C2*": 4.5, "Mo*": 1.5, "CC(C)O*": 1.1}}, {"dose": "O3", "gases_given_off_less_taken_up": {"O2(g)": 20000000, "O3(g)": -14000000, "CO(g)": 1.4, "CO2(g)": 0.13}, "left_after_its_purge": {"O*": 9.3, "C2*": 5.3, "MoO2*": 2.3, "Mo*": 1.5}}]}, "simulated_window_up_to_400_°C": {"rev-vdW-DF2": "none", "r²SCAN+rVV10": "none", "optB88-vdW": "none", "RPBE": "none", "agreement": "No functional has one.", "rev-vdW-DF2, if every adsorbate crowds every other": "none", "rev-vdW-DF2, if the steps whose tops weren't found have no barrier": "none"}}